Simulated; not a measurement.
{"formula": "Y2Ge5", "space_group": "Pmmn", "property": "Bader charges", "method": {"name": "r²SCAN, with Bader's analysis of the density", "program": "our DFT code", "known_error": "In our tests on over 100 crystals, our DFT code's and VASP's mean charges of an element differed by 0.01 e in the median, and by about 0.3 e at most, in perchlorates, where our DFT code's match a calculation with all the electrons."}, "notes": ["Sites are numbered by element in the order of the structure's list, and are given only where an element's atoms differ by 0.05 e or more.", "A Bader charge is not an oxidation state: in a salt it's usually smaller, and in an alloy it also counts how the atoms share the space.", "Our own script averages the atoms' charges, and gives any maximum of the density on a bond between two like atoms of a non-metal or metalloid to those atoms.", "Electrons between the atoms, as in an electride, count as an atom's unless the density has a maximum there."], "values": {"mean_charges_e": {"Y": 1.63, "Ge": -0.65}, "charges_of_unlike_sites_e": {"Ge1": -0.3, "Ge2": -0.31, "Ge3": -0.96, "Ge4": -0.66, "Ge5": -1.03}, "mean_basin_volumes_Å3": {"Y": 15.6, "Ge": 23.2}}, "structure": {"origin_choice": 2, "cell": {"a": 3.897, "b": 4.011, "c": 18.832}, "sites": [["Y", "2a", 0.25, 0.25, 0.1255], ["Y", "2b", 0.25, 0.75, 0.6865], ["Ge", "2a", 0.25, 0.25, 0.4356], ["Ge", "2a", 0.25, 0.25, 0.5667], ["Ge", "2a", 0.25, 0.25, 0.8232], ["Ge", "2b", 0.25, 0.75, 0.0038], ["Ge", "2b", 0.25, 0.75, 0.2611]], "relaxed_in": "r²SCAN", "starting_structure": "a calculated one, made by putting other elements into a structure from the Materials Project or the Crystallography Open Database and relaxing it with the learned potential PET-OMat"}, "ground_state": {"method": "r²SCAN", "program": "our DFT code", "energy_above_hull_meV_per_atom": 38, "magnetic_order": "none"}, "run_times": {"this_property": ["Our DFT code, r²SCAN single point with Bader charges (14 atoms, 324 k-points): 16 s on 16 vCPUs (AMD EPYC)."]}}